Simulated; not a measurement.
{"formula": "CsLi2PuBr6", "space_group": "R3", "property": "effective masses", "method": {"name": "r²SCAN+rVV10 without spin–orbit coupling or phonons, as the bare bands' conductivity masses, averaged over each edge's carriers at 300 K", "program": "The DFT code and BoltzTraP2 26.3.1"}, "notes": ["A carrier's mass is the harmonic mean over directions.", "The distance to the next band is the least at one k-point, among the states within 0.1 eV of the edge.", "The masses are averaged over magnetic domains.", "A density-of-states mass is that of one band with both spins which would hold as many carriers.", "The moments are held in their order, which a real crystal may have lost at 300 K. Another order, even of nearly the same energy, can halve or double a heavy mass.", "Values are capped at 50 mₑ. A heavier mass is only rough, and the interpolation's noise can make it far too light.", "In reality an actinide's 5f bands are much changed by spin–orbit coupling and by correlation, which are left out, so the figures for any edge that is made of them are only a rough guide.", "Coordinates of k are in the reciprocal axes of the conventional cell.", "The remaining notes are on the crystal's structure and ground state.", "A partly filled 5f shell has several states in r²SCAN, and a calculation can end in one that is up to 0.1 eV per atom above the lowest, with another gap and another ranking of the magnetic orders.", "r²SCAN puts the filled 5f levels of plutonium too high and the empty ones too low, so the real gap may be much wider than r²SCAN's, as it was by 1.5 to 2 eV in our tests of three dioxides.", "With spin–orbit coupling a gap in r²SCAN+rVV10 is usually too narrow, so it needn't be nearer the real one than the gap without.", "r²SCAN+rVV10 can choose the wrong magnetic order, or give one to a crystal that really has none."], "caution": "Some of these results are doubtful; see the notes after them.", "structure": {"cell": {"a": 7.334, "c": 19.552}, "sites": [["Cs", "3a", 0, 0, 0], ["Li", "3a", 0, 0, 0.2305], ["Li", "3a", 0, 0, 0.7439], ["Pu", "3a", 0, 0, 0.5469], ["Br", "9b", 0.0245, 0.327, 0.8174], ["Br", "9b", 0.1312, 0.7948, 0.3134]], "relaxed_in": "r²SCAN+rVV10", "starting_structure": "a calculated one from the Alexandria database"}, "values": {"electron_mass_mₑ": 46, "electron_masses_by_direction_mₑ": {"in the ab plane": "over 50", "along c": 38}, "electron_density_of_states_mass_mₑ": 11, "effective_density_of_conduction_states_at_300_K_per_cm3": 8.8e+20, "conduction_bottom_at": "zone-boundary point k = (0, 0.5, 1)", "distance_to_the_next_conduction_band_of_its_spin_eV": 0.06, "distance_to_the_conduction_bottom_of_the_other_spin_eV": 1.68, "hole_mass_mₑ": "over 50", "hole_masses_by_direction_mₑ": {"in the ab plane": "over 50", "along c": "over 50"}, "hole_density_of_states_mass_mₑ": 22, "effective_density_of_valence_states_at_300_K_per_cm3": 2.6e+21, "valence_top_at": "zone-boundary point k = (0.5, 0, 0.5)", "distance_to_the_next_valence_band_of_its_spin_eV": 0.09, "distance_to_the_valence_top_of_the_other_spin_eV": 1.37}, "ground_state": {"method": "r²SCAN+rVV10", "program": "dft", "energy_above_hull_meV_per_atom": 61, "magnetic_order": "ferromagnetic", "kind_of_order_is_decided_in_this_method": false}, "notes_on_the_results": {"notes": ["Electrons, whose edge lies at the zone-boundary point k = (0, 0.5, 1): 52 mₑ in the ab plane and 37.9 along c, with a harmonic mean of 46.2. Their density-of-states mass, that of one band with both spins which would hold as many carriers as all their valleys do, is 10.7 mₑ. At the edge's own wavevector, the next band of its spin lies 0.12 eV higher. Among the states within 0.1 eV of the edge, that vertical distance falls to about 0.06 eV. The other spin's edge lies about 1.68 eV higher.", "The valence band comes within 0.02 eV of its top at the zone-boundary point k = (0, 0.5, 1) too.", "Holes, whose edge lies at the zone-boundary point k = (0.5, 0, 0.5): 350 mₑ in the ab plane and 2600 along c, with a harmonic mean of 490. Their band comes within 0.02 eV of that edge at the zone-boundary point k = (0, 0.5, 1), where the gap counts as direct. Their density-of-states mass, that of one band with both spins which would hold as many carriers as all their valleys do, is 22.3 mₑ. At the edge's own wavevector, the next band of its spin lies 0.15 eV lower. Among the states within 0.1 eV of the edge, that vertical distance falls to about 0.09 eV. The other spin's edge lies about 1.37 eV lower.", "HSE06 puts the valence top at Γ, so the holes' masses may differ from these.", "The gap of these bands, 1.06 eV, is well under HSE06's, 3.35, so their edges may be other states than the real ones, or have other shapes.", "The remaining notes are on the crystal's structure and ground state.", "Started from a learned potential's guess instead, DFT relaxes the crystal into another form, with space group R-3 and 36.36 Å³ per atom, which is 13 meV per atom lower, and which the energy above the hull doesn't count.", "The ground state's moments on plutonium are the spins alone, without the orbital moments that spin–orbit coupling brings. The real moments on plutonium, and their order, may be quite different, or they may vanish.", "The magnetic order is undecided, since the lowest states are too close to rank with confidence.", "A distortion to a lower symmetry strains the crystal by up to 0.4% and shifts atoms by up to 0.04 Å, which is averaged out in the structure that is given."], "on_the_method": {"known_error": "We have no test on magnets or on bands as narrow as its electrons' and holes', whose masses depend strongly on the functional, and whose real carriers often hop as small polarons."}}, "run_times": {"this_property": ["r²SCAN+rVV10 single point with band energies, 5 runs (10 atoms, 5×5×5 k-mesh, spin-polarised): from 3.9 min (bands at 36 k-points) to 11 min (bands at 1 k-point) on 16 vCPUs (Intel Xeon), summing to 30 min.", "BoltzTraP2, band interpolation and Boltzmann transport (10 atoms, 6 bands, 106 irreducible k-points): 3 s on 4 vCPUs (AMD EPYC).", "Together these used 8.0 vCPU-hours."]}}